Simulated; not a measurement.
{"formula": "Pb2MgWO6", "space_group": "Pnma", "property": "large polarons", "method": {"name": "r²SCAN, by Fröhlich's model and Feynman's solution of it, from the band masses, the Born charges and the vibrations at Γ", "program": "dft", "known_error": "In our tests on six simple semiconductors and halides, the electrons' coupling lay within 20% of the value that follows from measurements in five (listed by Devreese, arXiv:cond-mat/0004497) and was half of it in CuCl (whose measured phonon we took from memory), and holes, edges of d or f bands and compounds of Pb, Bi or Po weren't tested."}, "notes": ["Spin–orbit coupling is left out. Where an edge is made of the levels of Pb or W, other than s levels, it can change that carrier's mass severalfold, and the other values change with the mass.", "Masses are in electron masses, at the polar phonons' energy from each band edge, and α is the Fröhlich coupling. The model leaves out short-range forces, which can trap a carrier whatever its α.", "Here k is in the reciprocal vectors of the cell that is given.", "The remaining notes are on the crystal's structure and ground state.", "The gap in r²SCAN is typically 20 to 30% too narrow, by our tests."], "values": {"electron_frohlich_coupling": 4.09, "electron_polaron_binding_meV": 221, "electron_polaron_mass_m_e": 6.0, "hole_frohlich_coupling": 2.37, "hole_polaron_binding_meV": 125, "hole_polaron_mass_m_e": 1.1, "mean_longitudinal_polar_phonon_meV": 51}, "structure": {"cell": {"a": 11.493, "b": 7.916, "c": 5.738}, "sites": [["Pb", "8d", 0.1473, 0.0067, 0.2093], ["Mg", "4c", 0.3789, 0.25, 0.2462], ["W", "4c", 0.1135, 0.25, 0.7434], ["O", "4c", 0.0026, 0.25, 0.9845], ["O", "4c", 0.01, 0.25, 0.5055], ["O", "4c", 0.2358, 0.25, 0.0275], ["O", "4c", 0.2501, 0.25, 0.5406], ["O", "8d", 0.1341, 0.0102, 0.7732]], "relaxed_in": "r²SCAN", "starting_structure": "a measured one from the Crystallography Open Database"}, "ground_state": {"method": "r²SCAN", "program": "dft", "energy_above_hull_meV_per_atom": 0, "magnetic_order": "none"}, "notes_on_the_results": {"notes": ["ε∞ is 5.41 and ε₀ is 66.5, and 1/ε∞ − 1/ε₀, as a mean over directions, is 0.168. The longitudinal polar modes that screen most lie between 16 and 91 meV. One mean stands for them only roughly.", "Electrons, at Γ: the conductivity mass is 2.1, and α uses ⟨√m⟩² = 2.0. Summed over the polar modes, α is 4.09, and with a mean phonon of 51 meV the length √(ħ/2mω) is 6.1 Å. The polaron is bound by 221 meV, and its mass is 6.0. With the band's anisotropy, the coupling adds to the polaron's mass, to first order, as α = 4.51 would in a round band. By direction and band, the masses run from about 1.2 to 3.7 or more, so one mass stands for them only roughly.", "Holes, at Γ: the conductivity mass is 0.67, and α uses ⟨√m⟩² = 0.68. Summed over the polar modes, α is 2.37, and with a mean phonon of 51 meV the length √(ħ/2mω) is 10.5 Å. The polaron is bound by 125 meV, and its mass is 1.1. Another valley at a point near k = (0, 0, 0.44), 0.13 eV further from the gap, is left out.", "Each band within 0.12 eV of an edge is calculated out to 0.4 Å⁻¹ from it, and interpolated smoothly between the calculated directions. The conductivity mass is from the carriers' mean squared speed in those bands, by Boltzmann's weights. Their kT is set to two fifths of the phonons' energy, so that a parabolic band's current would be carried at that energy.", "For the coupling and the range of masses, a band is taken as a parabola in each direction, which understates α and the polaron's mass where it flattens further out. Where it doesn't reach the phonons' energy, the parabola is fitted where it comes nearest to that, and is rough. In the coupling, a split-off band counts by its Boltzmann factor at 300 K, or is left out if it's over 0.04 eV away and flat in some direction. A polaron's mass is the conductivity mass times the factor that Feynman's whole solution gives for the ellipsoid that best fits its band."]}, "run_times": {"this_property": ["r²SCAN DFPT Γ-point phonons, permittivity and Born charges with their ground state (40 atoms, 36 k-points, further k-points of its own for the field's response): 5.0 min on 16 vCPUs (Intel Xeon).", "r²SCAN single point with band energies, 3 runs (40 atoms, 16 k-points): from 13 s (bands at 8 k-points) to 42 s (bands at 56 k-points) on 16 vCPUs (Intel Xeon), summing to 76 s.", "r²SCAN single point with band energies (40 atoms, 16 k-points, bands at 4 k-points): 28 s on 4 vCPUs (Intel Xeon).", "Together these used 1.7 vCPU-hours."]}}